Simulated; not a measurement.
{"property": "binding of a point defect to a dislocation", "host": "ZnTe", "host_structure": "zinc-blende", "dislocation": "30° Shockley partial", "burgers_vector": "1/6⟨112⟩, 2.50 Å long", "line": "⟨110⟩", "glide_plane": "{111}", "core": "Zn core", "form": "glide set, unreconstructed", "defect": "N in place of Te", "series": ["Substitutes for Te, and its vacancy, at the 30° Shockley partial (Zn core) in ZnTe, by defect", "N in place of Te at the dislocations of ZnTe, by dislocation"], "definition": "The defect's energy in the perfect crystal less that at its best place found at the core, each over the same cell without it, so that a positive value means attraction. The defect is defined by the atoms added and removed, and may take any shape. The main value has the Fermi level at the middle of each method's own gap, and on each side the charge that HSE06 makes stable there, among those found. The cores' own bands keep their filling.", "cell": "A periodic cell of 576 atoms, 17.3 Å long along the line, has two straight dislocations of opposite sign, joined by a ribbon of intrinsic stacking fault. Each lies 21 Å from the nearest other, and the cell was strained to cancel its mean stress, except along the line. The two cores are chemically unlike, and can carry opposite charges, which shifts each one's electrostatic potential. One dislocation takes the defect.", "method": "Plane-wave PAW DFT in our DFT code, at 0 K, with no vibrations or spin–orbit coupling. Every run has a cutoff of 330 eV (the middle of its fade, and below the program's default for many elements), with our DFT code's larger frozen core for Te, and Gaussian smearing of 0.01 eV. r²SCAN relaxed the structures, at its own lattice. The values in HSE06 and a dielectric-dependent r²SCAN hybrid (12.7% exact exchange, which is 1/ε∞ in r²SCAN) are single points on those. Each supercell's energy follows our DFT code's search for lower electronic states, magnetic ones included. The reference is a perfect supercell of 576 atoms with the same length along the line. Forces are under 0.02 eV/Å, at the k-point (¼, ¼, ¼). Charged cells have Kumagai and Oba's correction, with r²SCAN's static permittivity (a mean of 10.5), and the two cells are aligned by the potential at the atoms farthest from the cores. A charge counts only where our own test finds its carriers bound to the defect, and not spread through the cell or along a core. A carrier that only a hybrid's own relaxation would trap is missed.", "search": "At the core the learned potential PET-MAD made 57 relaxations, from unlike sites and from random leaps. At each charge of the main search another learned potential relaxed 34 starts. DFT relaxed 17 structures: the lowest of those and some sites picked for their strain or bonding, and at other charges its own lowest and some with a bond opened. The perfect crystal was searched likewise, with 3 in DFT.", "known_errors": "This kind of calculation missed its small check against measurements. In Si, r²SCAN binds neutral O 44% and neutral B 90% more strongly than measured, and neutral Au 53% more weakly, though measurements average over sites. A weaker check of sites, mostly against images of nitride alloys, passed with 9 of 10: in eight cases in GaN, AlN and diamond (four from one experiment) r²SCAN puts the solute on the observed side of the core, as its size alone would, and in GaN it picks the dislocation that gathers more Al, but not the one that gathers more Mg. Binding energies in other hosts, and the charge levels, are unchecked. In 15 repeats, a cell with 1.8 times the atoms changed r²SCAN's binding by 0.025 eV (3%) on average, and by up to 0.08 eV (20%) for a charged dopant in GaAs. In 5, a longer line changed it by 0.016 eV (1%) on average. In 29 random cases, two searches from different seeds, one twice as wide and neither with exchanges of atoms, gave main values within 0.05 eV in 25. For a vacancy and an interstitial in SiC they differed by 0.6 and 0.7 eV (19 and 66%). In 6 cases the energy at some charge differed by over 0.1 eV, so the other charges and the levels are less sure. On 67 bindings in 14 semiconductors, r²SCAN in VASP differed by 0.024 eV (2%) on average, and at most by 0.18 eV (43%), for Cu in InP. That leaves out five in which VASP ended in another spin state, and those in which it gave no value. In 58 tests of r²SCAN, PBEsol and RPBE on small cells, these settings gave forces within 0.5% of those at 600 eV with the default cores.", "doubts": ["A charged defect's binding here includes the electrostatic potential of a charged line, which depends on the distance to the other core, and in a real crystal on its screening."], "charge": {"at_the_core": -1, "in_the_perfect_crystal": -1}, "binding_energy_eV": {"r²SCAN": 0.89, "HSE06": 0.9, "dielectric-dependent r²SCAN hybrid": 0.93}, "agreement": "All find attraction. They span 0.04 eV, or 4% of their mean size.", "by_charge": {"+1": {"r²SCAN at the core": "leaves holes in a band", "r²SCAN in the perfect crystal": "leaves holes in a band"}, "0": {"r²SCAN at the core": "leaves holes in a band", "r²SCAN in the perfect crystal": "leaves holes in a band"}, "−1": {"r²SCAN at the core": "4 Zn at 1.92–1.98 Å, 0.0 μB", "r²SCAN in the perfect crystal": "4 Zn at 1.98 Å, 0.0 μB", "binding_eV": {"r²SCAN": 0.89, "HSE06": 0.9}}, "−2": {"r²SCAN at the core": "4 Zn at 1.92–1.98 Å, 1.0 μB, but not stable while the clean core is neutral, so the core itself may hold these carriers", "r²SCAN in the perfect crystal": "not calculated"}, "−3": {"r²SCAN at the core": "4 Zn at 1.92–1.99 Å, 0.0 μB, but not stable while the clean core is neutral, so the core itself may hold these carriers", "r²SCAN in the perfect crystal": "not calculated"}}, "charge_levels": {"about": "Transitions between the charges that count, in eV above the perfect crystal's valence edge, so with no shallow, hydrogen-like ones. HSE06 has only the charges that r²SCAN makes stable, or nearly so, in or near its gap, at the core or in the crystal. The core's are given only within the window in which the clean core stays neutral, as judged by the clean array's bands and by opening or forming a bond to trap two carriers, with like trials of one.", "r²SCAN": {"crystal's_gap": 1.8, "in_the_perfect_crystal": "none found", "window": [0.44, 1.04], "at_the_core": "none found", "binding_eV_with_the_Fermi_level_at_the_window's_ends": [0.89, 0.89]}, "HSE06": {"crystal's_gap": 2.24, "in_the_perfect_crystal": "none found", "window": [0.5, 1.39], "at_the_core": "none found", "binding_eV_with_the_Fermi_level_at_the_window's_ends": [0.9, 0.9]}}, "by_place": {"about": "r²SCAN's binding at each unlike place that it relaxed, with the charge −1 there and in the perfect crystal.", "columns": ["x from the core's middle (Å)", "y", "the clean site's volume (% over the crystal's)", "nearest atoms", "binding (eV)"], "rows": [[0.0, 2.8, -1.9, "4 Zn at 1.92–1.98 Å", 0.89], [-2.3, -0.9, 2.3, "4 Zn at 1.93–2.01 Å", 0.55], [2.2, -1.0, 3.5, "4 Zn at 1.93–2.01 Å", 0.43], [-10.0, 9.6, 0.0, "4 Zn at 1.98 Å", 0.0, "between the dislocations"], [-0.6, -4.6, 3.9, "4 Zn at 1.97–2.01 Å", 0.0]]}, "structures_in_r²SCAN": {"about": "Of the main states. Atoms are given in Å from the guest, with z along the line, and at the core y normal to {111}. The crystal's nearest neighbours are 2.65 Å apart. A Löwdin charge depends on its basis, and suits only a comparison of the two places.", "clean_core": {"period_ang": 4.32, "in_8.65_ang_of_line": {"rings_of_3_4_5_or_7_atoms": {}, "atoms_without_their_four_usual_neighbours": {"Zn bonded to 3 Te": 2}}, "shortest_and_longest_bonds_ang": {"Zn–Te": [2.56, 2.72]}, "least_and_greatest_bond_angle_deg": [93, 125]}, "at_the_core": {"ang_from_the_core's_middle": 2.8, "side": "the extra half-plane's (compressed)", "clean_site's_Voronoi_volume_percent_over_the_crystal's": -1.9, "clean_site's_neighbours": {"Zn": 4}, "electron's_potential_energy_at_the_clean_site_over_the_far_atoms'_eV": -0.4, "nearest_atoms": "4 Zn at 1.92–1.98 Å", "ang_off_its_site": 0.04, "host_atoms_that_moved_over_0.3_bonds": 0, "Lowdin_charge_e": -1.61, "moment_added_to_the_cell_muB": 0.0, "charge_correction_eV": 0.06, "atoms": ["N 0.00 0.00 0.00", "Zn 0.00 -1.92 -0.03", "Zn -0.99 0.68 -1.57", "Zn 1.87 0.65 -0.12", "Zn -0.95 0.64 1.62", "Te -3.53 -0.17 -1.84", "Te 3.53 -0.17 1.83", "Te -1.20 3.28 2.12", "Te 2.44 3.28 -0.16", "Te -1.21 3.30 -2.09", "Te -2.02 -3.58 0.56", "Te -0.01 -0.02 -4.15", "Te 2.01 -3.59 -0.62", "Te -0.02 -0.03 4.18", "Te -3.50 -0.14 2.36", "Te 3.55 -0.16 -2.31", "Zn 3.43 -2.78 1.54", "Zn -3.44 -2.78 -1.59"]}, "in_the_perfect_crystal": {"nearest_atoms": "4 Zn at 1.98 Å", "ang_off_its_site": 0.0, "host_atoms_that_moved_over_0.3_bonds": 0, "Lowdin_charge_e": -1.59, "moment_added_to_the_cell_muB": 0.0, "charge_correction_eV": 0.06, "atoms": ["N 0.00 0.00 0.00", "Zn 1.87 0.66 0.00", "Zn 0.00 -1.98 0.00", "Zn -0.93 0.66 1.62", "Zn -0.93 0.66 -1.62", "Te 1.19 -3.41 2.07", "Te 3.61 0.01 2.07", "Te 1.19 -3.41 -2.07", "Te 3.61 0.02 -2.07", "Te -3.59 0.01 2.10", "Te -1.21 3.39 2.10", "Te 2.42 3.39 0.00", "Te -3.59 0.01 -2.10", "Te -2.39 -3.41 0.00", "Te -1.21 3.38 -2.10", "Te -0.03 0.02 4.18", "Te -0.02 0.02 -4.18"]}}, "run_times": ["r²SCAN relaxation of the host alone in the dipole's cell, with a search for lower electronic states, in our DFT code (576 atoms): 57 s on one H100.", "a search of a defect's sites and shapes, with the learned potential PET-MAD, 2 runs (576 atoms): 127 to 290 s each on 16 vCPUs (AMD EPYC, Intel Xeon).", "r²SCAN relaxation of the defect in the dipole's cell, with a search for lower electronic states, in our DFT code, 17 runs (576 atoms): 57 to 215 s each on one H100.", "relaxations with a learned potential, and not DFT, 8 runs (576 atoms): 5 to 11 s each on one shared H100.", "r²SCAN relaxation of the host after the guest has left, in the dipole's cell, with a search for lower electronic states, in our DFT code, 5 runs (576 atoms): 64 to 78 s each on one H100.", "HSE06 single point of the defect in the dipole's cell, with a search for lower electronic states, in our DFT code, 2 runs (576 atoms): 144 to 146 s each on one H100.", "HSE06 single point of the host alone in the dipole's cell, with a search for lower electronic states, in our DFT code (576 atoms): 124 s on one H100.", "r²SCAN relaxation of carriers that the clean core traps, in the dipole's cell, with a search for lower electronic states, in our DFT code, 6 runs (576 atoms): 71 to 359 s each on one H100.", "HSE06 single point of carriers that the clean core traps, in the dipole's cell, with a search for lower electronic states, in our DFT code, 3 runs (576 atoms): 129 to 148 s each on one H100.", "dielectric-dependent r²SCAN hybrid single point of the defect in the dipole's cell, with a search for lower electronic states, in our DFT code (576 atoms): 199 s on one H100.", "dielectric-dependent r²SCAN hybrid single point of the host alone in the dipole's cell, with a search for lower electronic states, in our DFT code (576 atoms): 190 s on one H100.", "r²SCAN relaxation of the host alone in the perfect supercell, with a search for lower electronic states, in our DFT code (576 atoms): 49 s on one H100.", "r²SCAN relaxation of the defect in the perfect supercell, with a search for lower electronic states, in our DFT code, 3 runs (576 atoms): 55 to 78 s each on one H100.", "HSE06 single point of the defect in the perfect supercell, with a search for lower electronic states, in our DFT code (576 atoms): 143 s on one H100.", "HSE06 single point of the host alone in the perfect supercell, with a search for lower electronic states, in our DFT code (576 atoms): 127 s on one H100.", "dielectric-dependent r²SCAN hybrid single point of the defect in the perfect supercell, with a search for lower electronic states, in our DFT code (576 atoms): 193 s on one H100.", "dielectric-dependent r²SCAN hybrid single point of the host alone in the perfect supercell, with a search for lower electronic states, in our DFT code (576 atoms): 191 s on one H100."]}